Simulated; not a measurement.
{"formula": "Rb3IO5", "space_group": "Cmcm", "property": "relaxed structure and formation energy", "method": {"name": "r²SCAN", "program": "dft", "known_error": "On oxides and halides in our tests, it missed measured formation enthalpies by 0.07 eV per atom and volumes by 1% on average. Its competing phases and elements may have used any of our builds. Put on one zero, their energies agreed within 0.13 meV per atom in nine of ten, but about one magnetic run in fifty ended in another state."}, "notes": ["The values with spin–orbit coupling rest on a further run, with no atom moved. All the others leave it out.", "The hull is built from a list of measured and predicted phases of these elements, in the same method. Most of those were relaxed by a learned potential and then loosely by DFT, which in a few left the potential's cell as it was.", "A label such as Rb1 counts that element's sites, in the structure's order.", "The formation energy is relative to bcc Rb, solid I₂ and O₂ molecules.", "The gap in r²SCAN is typically 20 to 30% too narrow, by our tests."], "values": {"formation_energy_eV_per_atom": -1.237, "energy_above_hull_meV_per_atom": 0, "cohesive_energy_eV_per_atom": 3.2, "band_gap_eV": 2.71, "gap_is_direct": true, "least_direct_gap_eV": 2.71, "density_g_per_cm3": 4.4, "volume_Å3_per_atom": 19.43, "magnetic_order": "none", "formation_energy_with_spin_orbit_eV_per_atom": -1.228, "band_gap_with_spin_orbit_eV": 2.71, "least_direct_gap_with_spin_orbit_eV": 2.71, "dimensions_of_bonding": 3, "is_polar": false, "nearest_neighbours_Å": {"I–O": 1.83, "Rb–O": 2.76}, "neighbours": {"Rb1": "7 O (5 at 2.76 to 2.82 and 2 at 3.47 Å)", "Rb2": "10 O (8 at 2.92 to 3.18 and 2 at 3.63 Å)", "I": "5 O (3 at 1.83 and 2 at 1.86 Å) [IO₅ trigonal bipyramid]", "O1": "1 I at 1.83 Å and 5 Rb (1 at 2.76 and 4 at 3.10 Å)", "O2": "1 I at 1.83 Å and 6 Rb (3 at 2.81 to 2.92 and 3 at 3.47 to 3.63 Å)", "O3": "1 I at 1.86 Å and 5 Rb (1 at 2.82, 2 at 3.03 and 2 at 3.18 Å)"}, "shortest_distances_of_other_pairs_Å": {"Rb–I": 3.69, "Rb–Rb": 3.73}, "lowest_mixture_of_other_formulas": [{"formula": "Rb4I2O9", "space_group": "P6_3/mmc", "share_of_atoms": 0.556, "formation_energy_eV_per_atom": -1.1, "structure_is_by_analogy": true}, {"formula": "Rb5IO6", "space_group": "C2/m", "share_of_atoms": 0.444, "formation_energy_eV_per_atom": -1.295, "structure_is_by_analogy": true}], "energy_above_that_mixture_meV_per_atom": -51}, "structure": {"cell": {"a": 9.316, "b": 8.506, "c": 8.829}, "sites": [["Rb", "4c", 0, 0.1969, 0.25], ["Rb", "8e", 0.2679, 0, 0], ["I", "4c", 0, 0.7367, 0.25], ["O", "4c", 0, 0.5214, 0.25], ["O", "8f", 0, 0.164, 0.5661], ["O", "8g", 0.1999, 0.7407, 0.25]], "relaxed_in": "r²SCAN", "before_relaxation": {"source": "a calculated one from the Materials Project", "space_group": "Pnna", "cell": {"a": 8.7, "b": 9.213, "c": 9.313}, "sites": [["Rb", "4c", 0.25, 0, 0.0209], ["Rb", "4c", 0.25, 0, 0.4754], ["Rb", "4d", 0.5358, 0.25, 0.25], ["I", "4d", 0.0129, 0.25, 0.25], ["O", "4d", 0.2236, 0.25, 0.25], ["O", "8e", 0.0195, 0.7236, 0.9481], ["O", "8e", 0.0405, 0.5543, 0.7241]]}}, "notes_on_the_results": {"notes": ["DFT reaches this structure both by itself and after a learned potential has taken the relaxation's first steps. No distortion of lower symmetry was looked for, except any that an order of spins or orbitals brings, so the crystal may be unstable against one.", "The crystal's relaxation began in space group Pnna with 36 atoms in the primitive cell, and ended within 0.03 Å of the higher symmetry of space group Cmcm.", "No other structure of this formula was found to lie lower.", "The relaxed crystal is itself among the listed phases, one from Alexandria, and the Materials Project or the COD lists a sample in that entry's space group, which needn't be the relaxed crystal's.", "No moments survive from a start with parallel spins.", "The band gap is direct, at Γ."]}, "run_times": {"relaxation_and_ground_state": ["The learned potential PET-MAD, first guess at the structure, which DFT may not use (36 atoms): 17 s on 4 vCPUs (Intel Xeon).", "r²SCAN single point, 3 runs (36 atoms): from 13 s (54 k-points) to 16 s (3×3×3 k-mesh, spin-polarised) on 16 vCPUs (AMD EPYC), summing to 44 s.", "r²SCAN single point, 3 runs (18 atoms): from 12 s (32 k-points) to 25 s (32 k-points, spin-polarised) on 4 vCPUs (AMD EPYC), summing to 61 s.", "r²SCAN relaxation, 3 runs: from 6 s (18 atoms, 32 k-points, 2 steps) to 22 s (36 atoms, 3×3×3 k-mesh, 9 steps) on 16 vCPUs (AMD EPYC), summing to 45 s.", "r²SCAN single point with band energies (18 atoms, 32 k-points, bands at 58 k-points): 9 s on 16 vCPUs (AMD EPYC).", "r²SCAN single point with band energies (18 atoms, 32 k-points, bands at 4 k-points): 10 s on 4 vCPUs (AMD EPYC).", "r²SCAN+SOC single point with band energies (18 atoms, 32 k-points, bands at 10 k-points): 15 s on 16 vCPUs (AMD EPYC).", "Together these used 36 vCPU-minutes."]}}